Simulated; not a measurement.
{"material": "Hf0.5Zr0.5O2 with W on 6.25% of the cation sites and compensating vacancies on 3.12% of the cation sites, stress-free", "series": ["Fluorite oxides with 2 W on cation sites and 1 cation vacancy, in a cell of 32 formula units, stress-free: the host changes", "Hf0.5Zr0.5O2 with 2n W on cation sites and n cation vacancies, in a cell of 32 formula units, stress-free: the number n changes"], "method": "Plane-wave PAW DFT in our DFT code, with static nuclei, in a neutral periodic cell of 32 formula units, Zr15Hf14W2O64. Structures were searched with the learned potential PET-MAD, which also proposed the steps, and relaxed on r²SCAN+rVV10's forces at the k-point (¼, ¼, ¼). Values in r²SCAN, PBEsol and LDA are each relaxed again in that functional, on its own lattice, and HSE06's are single points on the r²SCAN+rVV10 structures. Energies, gaps and charges are taken on four k-points that include Γ, after a search for lower electronic states, which also tries spin in the main method, and in the others if the gap is narrow. A gap is between the last filled and the first empty level there, a defect's included. The smooth cutoff is centred at 570 eV, or 510 eV in HSE06. The cell's edges are free and its angles held, but for the monoclinic phase's own. The polar phase's long axis is a, its polar and spacer layers alternate along b, and its polar axis is c. Space groups are those of the pure oxides. Each phase was tested for a plateau by relaxing its atoms further, towards 0.001 eV/Å, and then its cell if they moved, and any fall of over 0.5 meV per formula unit was kept. The cations are in one fixed quasi-random arrangement. Coordinations are Hoppe's effective ones, with their weighted bond lengths. PET-MAD tried each compensating vacancy or guest anion on each site in turn, separately in each stress-free phase. The search for the tetragonal phase leans against forms in which Hf and Zr lose their eighth bond, and of two searches for a sevenfold phase, one that keeps it whole is preferred to one that half collapses. Two cells' levels are lined up by the mean electrostatic potential at their O atoms. There is no vibrational, surface or interface energy.", "known_errors": ["The checks against measurements give mean differences, for r²SCAN+rVV10 unless another method is named. Our marks were set beforehand. A value's is in brackets, and changes between compositions or stresses have to be within 50% of their size, with 80% going the right way.", "The polar phase's lattice constants, against measured ones of HfO2 with Ce, Y or Zr and of ZrO2: 0.6% off on 16 values (mark 1%). This met our marks.", "The HSE06 gap, against a film of Hf0.5Zr0.5O2: 6% too high on 1 value (mark 10%). This met our marks.", "The tetragonal phase's energy over the monoclinic's at 0 K, against the heats of that change in hot HfO2 and ZrO2: 28% too high on 2 values (mark 30%); the change is 98% off. This missed our marks.", "Whether the dopants with which one lab found a high remanent polarisation (Y, La, Sr, Ba, Nd, Sm and Er) favour polar over monoclinic HfO2, at 6.25%, more than those with a low one (Al, Ga, In, Mg, Co and Ni): 42 of 42 pairs go the right way. This met our marks. The order within either group wasn't tested.", "Which way HfO2's phases move with more Y, Sr, Ba, Mg or Ce, against experiment: 5 of 6 go the right way. This met our marks. The wrong one is Mg's.", "Other dopants weren't checked, nor the effects of vacancies or strain.", "VASP's r²SCAN+rVV10 differs by 6% on 23 energies (of 36 meV per formula unit on average).", "In undoped crystals, on 33 energies (of 47 meV per formula unit on average), the differences from the RPA are 6% for r²SCAN+rVV10, 33% for r²SCAN, 13% for PBEsol, 35% for LDA and 50% for HSE06.", "A doped cell's stress-free phases are searched twice, the second time harder. So a lower form may remain.", "Another quasi-random arrangement of the dopants changed 84 energies between phases by 24% on average, and 28 meV per formula unit at most."], "doubts": ["Some of these results are doubtful; see the notes after them."], "energy_over_the_polar_phase_meV_per_formula_unit": {"monoclinic (P2₁/c)": {"r²SCAN+rVV10": -30.8, "r²SCAN": -46.7, "PBEsol": -48.4, "LDA": -36.3, "HSE06": -57.9, "methods_agree_on_the_sign": "yes"}, "antipolar orthorhombic (Pbca)": {"r²SCAN+rVV10": -1.5, "r²SCAN": 2.6, "PBEsol": -0.3, "LDA": -2.4, "HSE06": 3.8, "methods_agree_on_the_sign": "no"}, "tetragonal (P4₂/nmc)": {"r²SCAN+rVV10": 17.2, "r²SCAN": 13.3, "PBEsol": 16.2, "LDA": 16.7, "HSE06": 8.3, "methods_agree_on_the_sign": "yes"}, "non-polar orthorhombic (Pbcn)": {"r²SCAN+rVV10": 68.0, "r²SCAN": 35.5, "PBEsol": 65.4, "HSE06": 18.8, "methods_agree_on_the_sign": "yes among these, but there is no value in LDA"}}, "lowest_of_these": {"r²SCAN+rVV10": "monoclinic", "r²SCAN": "monoclinic", "PBEsol": "monoclinic", "LDA": "monoclinic", "HSE06": "monoclinic"}, "r²SCAN+rVV10_over_the_polar_phase_in_two_other_quasi_random_arrangements_searched_once_meV_per_formula_unit": [{"monoclinic": -35.6, "antipolar": -7.4, "tetragonal": 26.6, "Pbcn": 61.2}, {"monoclinic": -41.4, "antipolar": -12.1, "tetragonal": -1.1, "Pbcn": 54.5}], "changes": {"from": "Hf0.5Zr0.5O2, stress-free", "the monoclinic (P2₁/c) phase's energy over the polar phase's, in meV per formula unit": {"r²SCAN+rVV10": 8.1, "r²SCAN": 9.0, "PBEsol": 8.0, "LDA": 7.9, "HSE06": 7.7, "methods_agree_on_the_sign": "yes"}, "the antipolar orthorhombic (Pbca) phase's energy over the polar phase's, in meV per formula unit": {"r²SCAN+rVV10": 15.3, "r²SCAN": 15.6, "PBEsol": 13.7, "LDA": 13.5, "HSE06": 14.3, "methods_agree_on_the_sign": "yes"}, "the tetragonal (P4₂/nmc) phase's energy over the polar phase's, in meV per formula unit": {"r²SCAN+rVV10": -36.7, "r²SCAN": -43.1, "PBEsol": -34.3, "LDA": -22.5, "HSE06": -45.9, "methods_agree_on_the_sign": "yes"}, "the non-polar orthorhombic (Pbcn) phase's energy over the polar phase's, in meV per formula unit": {"r²SCAN+rVV10": -20.3, "r²SCAN": -11.0, "PBEsol": -20.1, "HSE06": -0.7, "methods_agree_on_the_sign": "too close to tell among these, but there is no value in LDA"}, "the polar phase's gap, in eV": {"r²SCAN+rVV10": -1.73, "r²SCAN": -1.74, "PBEsol": -1.54, "LDA": -1.58, "HSE06": -1.82, "methods_agree_on_the_sign": "yes"}, "the polar phase's last filled and first empty levels, in eV": {"HSE06": [0.3, -1.52]}}, "phases": {"polar orthorhombic (Pca2₁)": {"search": "PET-MAD relaxed 87 starts, of which 87 kept this phase, and r²SCAN+rVV10 refined 2.", "r²SCAN+rVV10": {"a_b_c_A": [5.254, 5.018, 5.051], "volume_per_cation_site_A3": 33.29, "by_element": {"W": {"coordination": 5.7, "bond_A": 1.934, "bader_charge_e": 3.13}, "Hf": {"coordination": 6.7, "bond_A": 2.129, "bader_charge_e": 2.73}, "Zr": {"coordination": 6.6, "bond_A": 2.139, "bader_charge_e": 2.69}, "O": {"coordination": 3.2, "bond_A": 2.112, "bader_charge_e": -1.32}}, "mean_anion_shifts_from_fluorite_A": {"tetragonal_along_a": 0.364, "polar_along_c": 0.299, "antipolar_along_c": 0.307}, "rms_shift_from_the_pure_phase_A": 0.13}, "r²SCAN": {"a_b_c_A": [5.277, 5.031, 5.069]}, "PBEsol": {"a_b_c_A": [5.245, 5.014, 5.045]}, "LDA": {"a_b_c_A": [5.197, 4.976, 5.0]}, "gap_eV": {"r²SCAN+rVV10": 2.85, "r²SCAN": 2.84, "PBEsol": 2.49, "LDA": 2.47, "HSE06": 3.9}, "lowest_sites_found": [{"what": "cation vacancy", "bonded_sites": ["O", "O", "O", "O", "O", "O", "O"], "nearest_dopant_A": 3.5}]}, "monoclinic (P2₁/c)": {"search": "PET-MAD relaxed 87 starts, of which 87 kept this phase, and r²SCAN+rVV10 refined 6.", "r²SCAN+rVV10": {"a_b_c_A": [5.273, 5.102, 5.184], "angles_deg": [90.0, 90.0, 99.4], "volume_per_cation_site_A3": 34.39, "by_element": {"W": {"coordination": 6.1, "bond_A": 1.96, "bader_charge_e": 3.13}, "Hf": {"coordination": 6.7, "bond_A": 2.123, "bader_charge_e": 2.72}, "Zr": {"coordination": 6.6, "bond_A": 2.135, "bader_charge_e": 2.68}, "O": {"coordination": 3.3, "bond_A": 2.114, "bader_charge_e": -1.32}}}, "r²SCAN": {"a_b_c_A": [5.314, 5.129, 5.178], "angles_deg": [90.0, 90.0, 99.7]}, "PBEsol": {"a_b_c_A": [5.282, 5.107, 5.171], "angles_deg": [90.0, 90.0, 99.9]}, "LDA": {"a_b_c_A": [5.224, 5.06, 5.139], "angles_deg": [90.0, 90.0, 99.8]}, "gap_eV": {"r²SCAN+rVV10": 2.86, "r²SCAN": 2.84, "PBEsol": 2.5, "LDA": 2.49, "HSE06": 3.9}, "last_filled_and_first_empty_levels'_shifts_from_the_polar_phase_eV": {"HSE06": [-0.08, -0.08]}, "lowest_sites_found": [{"what": "cation vacancy", "bonded_sites": ["O", "O", "O", "O", "O", "O", "O"], "nearest_dopant_A": 3.4}]}, "antipolar orthorhombic (Pbca)": {"search": "PET-MAD relaxed 87 starts, of which 87 kept this phase, and r²SCAN+rVV10 refined 8.", "r²SCAN+rVV10": {"a_b_c_A": [5.23, 5.005, 5.05], "volume_per_cation_site_A3": 33.05, "by_element": {"W": {"coordination": 6.4, "bond_A": 1.974, "bader_charge_e": 3.14}, "Hf": {"coordination": 6.8, "bond_A": 2.131, "bader_charge_e": 2.73}, "Zr": {"coordination": 6.7, "bond_A": 2.143, "bader_charge_e": 2.69}, "O": {"coordination": 3.3, "bond_A": 2.118, "bader_charge_e": -1.32}}}, "r²SCAN": {"a_b_c_A": [5.24, 5.02, 5.066]}, "PBEsol": {"a_b_c_A": [5.224, 5.001, 5.045]}, "LDA": {"a_b_c_A": [5.185, 4.961, 5.002]}, "gap_eV": {"r²SCAN+rVV10": 2.66, "r²SCAN": 2.67, "PBEsol": 2.32, "LDA": 2.29, "HSE06": 3.71}, "last_filled_and_first_empty_levels'_shifts_from_the_polar_phase_eV": {"HSE06": [0.06, -0.13]}, "lowest_sites_found": [{"what": "cation vacancy", "bonded_sites": ["O", "O", "O", "O", "O", "O", "O"], "nearest_dopant_A": 3.5}]}, "tetragonal (P4₂/nmc)": {"search": "PET-MAD relaxed 111 starts, of which 105 kept this phase, and r²SCAN+rVV10 refined 15.", "r²SCAN+rVV10": {"a_b_c_A": [5.216, 5.069, 5.078], "volume_per_cation_site_A3": 33.56, "by_element": {"W": {"coordination": 5.0, "bond_A": 1.868, "bader_charge_e": 3.12}, "Hf": {"coordination": 6.6, "bond_A": 2.129, "bader_charge_e": 2.74}, "Zr": {"coordination": 6.5, "bond_A": 2.139, "bader_charge_e": 2.69}, "O": {"coordination": 3.0, "bond_A": 2.103, "bader_charge_e": -1.33}}, "rms_shift_from_the_pure_phase_A": 0.28, "share_of_Hf_and_Zr_with_eight_bonds_of_those_that_vacancies_allow": 0.59}, "r²SCAN": {"a_b_c_A": [5.242, 5.082, 5.089]}, "PBEsol": {"a_b_c_A": [5.2, 5.068, 5.077]}, "LDA": {"a_b_c_A": [5.144, 5.023, 5.032]}, "gap_eV": {"r²SCAN+rVV10": 3.32, "r²SCAN": 3.38, "PBEsol": 2.97, "LDA": 2.87, "HSE06": 4.38}, "last_filled_and_first_empty_levels'_shifts_from_the_polar_phase_eV": {"HSE06": [-0.2, 0.28]}, "lowest_sites_found": [{"what": "cation vacancy", "bonded_sites": ["O", "O", "O", "O", "O", "O", "O", "O"], "nearest_dopant_A": 3.6}]}, "non-polar orthorhombic (Pbcn)": {"search": "PET-MAD relaxed 87 starts, of which 80 kept this phase, and r²SCAN+rVV10 refined 12.", "r²SCAN+rVV10": {"a_b_c_A": [5.566, 4.978, 5.153], "volume_per_cation_site_A3": 35.69, "by_element": {"W": {"coordination": 5.6, "bond_A": 1.905, "bader_charge_e": 3.17}, "Hf": {"coordination": 5.7, "bond_A": 2.076, "bader_charge_e": 2.73}, "Zr": {"coordination": 5.9, "bond_A": 2.109, "bader_charge_e": 2.7}, "O": {"coordination": 2.8, "bond_A": 2.071, "bader_charge_e": -1.33}}}, "r²SCAN": {"a_b_c_A": [5.636, 4.969, 5.182]}, "PBEsol": {"a_b_c_A": [5.574, 4.971, 5.149]}, "gap_eV": {"r²SCAN+rVV10": 3.15, "r²SCAN": 3.24, "PBEsol": 2.83, "HSE06": 4.18}, "last_filled_and_first_empty_levels'_shifts_from_the_polar_phase_eV": {"HSE06": [-0.24, 0.04]}, "lowest_sites_found": [{"what": "cation vacancy", "bonded_sites": ["O", "O", "O", "O", "O", "O"], "nearest_dopant_A": 3.7}]}}, "r²SCAN+rVV10_structure_of_the_polar_phase": {"cell_A": [[10.509, 0.0, 0.0], [0.0, 10.036, 0.0], [0.0, 0.0, 10.102]], "fractional_positions": {"W": "0.0226 0.0024 0.0093; 0.2289 0.5166 0.2486", "Hf": "0.0170 0.0042 0.5075; 0.9800 0.2430 0.7509; 0.0126 0.5142 0.4879; 0.2649 0.2413 0.5008; 0.2631 0.7370 0.4938; 0.4909 0.2425 0.2566; 0.4833 0.2420 0.7498; 0.5166 0.5094 0.9991; 0.5192 0.5042 0.5008; 0.4837 0.7404 0.2494; 0.7312 0.0088 0.7553; 0.7665 0.2430 0.0012; 0.7675 0.2367 0.5009; 0.7650 0.7419 0.0090", "Zr": "0.9870 0.2413 0.2553; 0.0089 0.5188 0.0005; 0.9790 0.7449 0.7330; 0.2367 0.0098 0.2535; 0.2363 0.0078 0.7496; 0.2637 0.2466 0.9985; 0.2285 0.5086 0.7459; 0.2671 0.7406 0.9965; 0.5148 0.0109 0.0034; 0.5166 0.0055 0.5004; 0.4842 0.7386 0.7464; 0.7370 0.0007 0.2496; 0.7375 0.5106 0.2485; 0.7358 0.5101 0.7516; 0.7705 0.7359 0.4965", "O": "0.1379 0.1527 0.1298; 0.1195 0.1425 0.3790; 0.1331 0.1477 0.6304; 0.1041 0.1382 0.8873; 0.0699 0.4179 0.1927; 0.1853 0.4083 0.4175; 0.0649 0.4092 0.6734; 0.1779 0.4090 0.9248; 0.1514 0.6223 0.1177; 0.1311 0.6345 0.3653; 0.1288 0.6450 0.6171; 0.1140 0.6565 0.8725; 0.0650 0.9222 0.1610; 0.1835 0.9097 0.4321; 0.0664 0.9201 0.6957; 0.1832 0.9205 0.9416; 0.3853 0.1198 0.1288; 0.3677 0.1050 0.3769; 0.3826 0.1059 0.6254; 0.3619 0.1102 0.8767; 0.3107 0.3603 0.1922; 0.4338 0.3359 0.4351; 0.3152 0.3402 0.6802; 0.4316 0.3420 0.9324; 0.3803 0.6024 0.1279; 0.3627 0.5938 0.3659; 0.3806 0.6042 0.6183; 0.3662 0.6036 0.8738; 0.3120 0.8385 0.1813; 0.4328 0.8319 0.4321; 0.3106 0.8362 0.6803; 0.4303 0.8418 0.9296; 0.6387 0.1434 0.1265; 0.6177 0.1439 0.3773; 0.6319 0.1446 0.6265; 0.6129 0.1478 0.8770; 0.5647 0.4089 0.1788; 0.6813 0.4033 0.4342; 0.5644 0.4117 0.6841; 0.6833 0.4118 0.9342; 0.6246 0.6502 0.1232; 0.6123 0.6395 0.3721; 0.6326 0.6428 0.6228; 0.6151 0.6445 0.8749; 0.5561 0.9149 0.1873; 0.6853 0.9078 0.4329; 0.5608 0.9125 0.6838; 0.6808 0.9130 0.9365; 0.8973 0.1034 0.1152; 0.8721 0.0964 0.3746; 0.8818 0.1020 0.6273; 0.8621 0.1100 0.8758; 0.8173 0.3297 0.1870; 0.9354 0.3343 0.4364; 0.8128 0.3348 0.6840; 0.9314 0.3468 0.9293; 0.8649 0.5870 0.1129; 0.8625 0.5944 0.3793; 0.8807 0.5946 0.6247; 0.8694 0.6219 0.8718; 0.8056 0.8398 0.1774; 0.9428 0.8247 0.4945; 0.8035 0.8330 0.7012; 0.9374 0.8641 0.9372"}}, "notes_on_the_results": {"doubts": ["The cell that is listed as tetragonal is so only on average. It has distorted with the cell's own period, and only 59% of the Hf and Zr that could have eight bonds keep them. An undistorted tetragonal phase would lie higher.", "In LDA, the Pbcn phase relaxed to a structure nearer to the polar phase. It ended 0.13 Å rms from the pure polar phase, with 1 atom over 0.7 Å from its sites, and 6% of the way to the monoclinic phase."]}, "run_times": ["one phase's search with PET-MAD, and its r²SCAN+rVV10 relaxations in our DFT code, 3 runs (95 atoms): 338 to 1,142 s each on 4 vCPUs (AMD EPYC).", "one phase's search with PET-MAD, and its r²SCAN+rVV10 relaxations in our DFT code, 17 runs (95 atoms): 306 to 1,495 s each on 8 vCPUs (AMD EPYC, Intel Xeon).", "tighter r²SCAN+rVV10 relaxations of the phases in our DFT code, 15 runs (95 atoms): 54 to 1,421 s each on 8 vCPUs (AMD EPYC, Intel Xeon).", "r²SCAN+rVV10 single points in our DFT code, with a search for lower electronic states and Bader charges (95 atoms): 930 s on 16 vCPUs (AMD EPYC).", "the phases, bands and saddle relaxed again in r²SCAN, in our DFT code, with steps from PET-MAD (95 atoms): 2,039 s on 8 vCPUs (AMD EPYC).", "tighter r²SCAN relaxations of the phases in our DFT code (95 atoms): 269 s on 8 vCPUs (AMD EPYC).", "r²SCAN single points in our DFT code, with a search for lower electronic states (95 atoms): 359 s on 16 vCPUs (AMD EPYC).", "the phases, bands and saddle relaxed again in PBEsol, in our DFT code, with steps from PET-MAD (95 atoms): 1,349 s on 8 vCPUs (AMD EPYC).", "tighter PBEsol relaxations of the phases in our DFT code (95 atoms): 700 s on 8 vCPUs (Intel Xeon).", "PBEsol single points in our DFT code, with a search for lower electronic states (95 atoms): 170 s on 16 vCPUs (AMD EPYC).", "the phases, bands and saddle relaxed again in LDA, in our DFT code, with steps from PET-MAD (95 atoms): 5,571 s on 8 vCPUs (AMD EPYC).", "tighter LDA relaxations of the phases in our DFT code (95 atoms): 145 s on 8 vCPUs (AMD EPYC).", "LDA single points in our DFT code, with a search for lower electronic states (95 atoms): 83 s on 16 vCPUs (AMD EPYC).", "HSE06 single points in our DFT code, with a search for lower electronic states (95 atoms): 110 s on one H200.", "r²SCAN+rVV10 single points in our DFT code, with a search for lower electronic states, 3 runs (95 atoms): 178 to 283 s each on 16 vCPUs (AMD EPYC, Intel Xeon).", "HSE06 single points in our DFT code, with a search for lower electronic states (95 atoms): 102 s on one H100."]}